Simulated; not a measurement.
{"formula": "SiO2", "space_group": "P3_221", "property": "a dopant's or impurity's charge states, levels and formation energy", "of": {"defect": "interstitial Au"}, "series": ["Guests between the atoms in SiO2 (P3_221)", "Au between the atoms in different crystals"], "results": {"r²SCAN": {"method": {"name": "r²SCAN supercell at one k-point, searched from several starting structures in PBEsol, with more supplied afterwards, corrected for its size, and set against HSE06's band edges, with the energies of the states that are stable or nearly so from a larger supercell of 162 atoms", "program": "VASP 6.6.1 for the supercells and the alignment of the band edges, and our DFT code for the host's permittivities, gap in HSE06 and competing phases, with our own scripts for the search, the relaxations and the size correction", "known_error": "As it's run here, against 10 measured levels of interstitials (all in Si or Ge), this method was 0.08 eV off on average, or 7% of the gap (18% at worst), where guessing mid-gap is 27% off. Any that it didn't find in the gap (2) count as at its edge. That passed our mark. As it's run here, against 33 measured levels of 4d and 5d metals on a site (21 in Si or Ge), this method was 0.18 eV off on average, or 14% of the gap (35% at worst), and mostly too high, where guessing mid-gap is 26% off. Any that it didn't find in the gap (5) count as at its edge. That passed our mark. The tests of the method as it's run here weren't blind: the calculation, and our rules for which values count, were refined after results on those cases had been seen, though nothing was fitted to them. Formation energies were checked only for 8 interstitial 3d metals in Si, and were 0.43 eV (16%) from measured ones on average, and mostly too low.", "formation_energies": "They are VASP's, all lowered by 0.10 eV, which is our DFT code's difference from it on single points at a charge of +1, each with its own elements. That is because VASP's PAW files here are lighter."}, "values": {"host_band_gap_in_HSE06_eV": 7.79, "stable_charges": [2, 1, -1], "further_charges_may_be_stable": true, "transition_levels": [{"charges": "+2/+1", "above_valence_band_eV": 0.82, "below_conduction_band_eV": 6.97}, {"charges": "+1/-1", "above_valence_band_eV": 4.69, "below_conduction_band_eV": 3.11}], "formation_energy_with_fermi_level_at_valence_band_top_eV": {"+3": 0.01, "+2": -0.61, "+1": 0.21, "0": 5.22, "-1": 9.58, "-2": 17.55}, "formation_energy_with_fermi_level_in_mid_gap_eV": 4.11, "growth_for_these_energies": {"favours_the_defect": "most", "chemical_potentials_from_elements_at_0_K_eV": {"Au": 0.0}, "in_equilibrium_with": ["elemental Au"]}, "unpaired_electrons": {"+2": 1, "+1": 0, "-1": 0}, "capture_of_a_carrier": {"charge_before": -1, "captures": "hole", "zero_phonon_line_eV": 4.36, "relaxation_energy_eV": 2.15, "mean_phonon_energy_meV": null, "huang_rhys_factor": null, "classical_barrier_to_nonradiative_capture_eV": null, "emission_peak_if_radiative_eV": 2.22, "emission_width_at_300_K_eV": null}}, "bader_charges": {"method": "Bader's partition of r²SCAN's density in our DFT code, on VASP's structures and spins, in units of e. They are usually much smaller than formal charges.", "by_the_cell's_charge": {"+2": {"guest": 0.99, "nearest_neighbours": [{"element": "O", "count": 3, "mean_charge": -1.53, "in_the_perfect_crystal": -1.68}]}, "+1": {"guest": 0.54, "nearest_neighbours": [{"element": "O", "count": 2, "mean_charge": -1.56, "in_the_perfect_crystal": -1.68}]}, "−1": {"guest": -0.61, "nearest_neighbours": [{"element": "Si", "count": 1, "mean_charge": 3.12, "in_the_perfect_crystal": 3.37}, {"element": "O", "count": 1, "mean_charge": -1.66, "in_the_perfect_crystal": -1.68}]}}}, "second_code": {"method": "Our DFT code repeated the stable states in r²SCAN as single points on VASP's structures and spins, with its own PAW files and its own energies of the elements. It then searched each for a lower electronic state, with the spin free and the atoms held. The structures, the band edges, any change in a larger supercell and any hydrogen-like estimate are taken from the first calculation, so those aren't checked.", "levels_above_valence_band": {"(+2/+1)": {"VASP_eV": 0.82, "dft_eV": 0.88, "difference_as_percent_of_the_gap": 0.7}, "(+1/−1)": {"VASP_eV": 4.69, "dft_eV": 4.69, "difference_as_percent_of_the_gap": 0.0}}, "formation_energy_from_the_elements_in_mid_gap": {"VASP_eV": 4.21, "dft_eV": 4.11, "difference_as_percent": -2.3}, "search_by_charge": {"+2": "It found no state more than 0.05 eV lower.", "+1": "It found no state more than 0.05 eV lower.", "−1": "It found no state more than 0.05 eV lower."}}, "g0w0": {"method": "Our DFT code ran G₀W₀ from r²SCAN, without spin–orbit coupling, on the host's own cell, with a k-mesh of 3×3×3, and on the defect's closed shells, with the supercell's 72 sites and one k-point. A closed shell's quasiparticle gives the level with the atoms held, and our own code corrects that for the cell's size, taking its charge as a point. VASP's energy of the relaxation that follows is added where an electron leaves, and subtracted where one arrives. A level that takes several electrons at once is the mean of its steps. These levels weren't converged in the cell's size or checked against measurements, and a d or f level can depend strongly on the functional from which G₀W₀ starts.", "host's_gap_eV": 9.7, "levels": {"(+2/+1)": {"r²SCAN's_level_as_percent_of_HSE06's_gap": 11, "G₀W₀'s_level_above_its_valence_band_eV": 1.36, "as_percent_of_its_gap": 14, "steps": [{"from_charge": 1, "to_charge": 2, "G₀W₀'s_level_with_the_atoms_held_eV": 0.69, "r²SCAN's_relaxation_energy_eV": 0.71, "change_in_a_larger_supercell_eV": -0.04}]}, "(+1/−1)": {"r²SCAN's_level_as_percent_of_HSE06's_gap": 60, "G₀W₀'s_level_above_its_valence_band_eV": 5.74, "as_percent_of_its_gap": 59, "steps": [{"from_charge": 1, "to_charge": 0, "G₀W₀'s_level_with_the_atoms_held_eV": 8.0, "r²SCAN's_relaxation_energy_eV": 1.95, "change_in_a_larger_supercell_eV": 0.14}, {"from_charge": -1, "to_charge": 0, "G₀W₀'s_level_with_the_atoms_held_eV": 3.2, "r²SCAN's_relaxation_energy_eV": 2.15, "change_in_a_larger_supercell_eV": -0.07}]}}}}, "HSE06": {"method": {"name": "HSE06 supercell at one k-point, with the atoms relaxed from where r²SCAN left them after a search in PBEsol, and also from where the other hybrid did, and from the structures that were supplied afterwards, and corrected for its size, with r²SCAN's changes of energy in a larger supercell of 162 atoms", "program": "Our DFT code, after the semilocal runs in VASP 6.6.1, with our own scripts for the search, the relaxations and the size correction", "known_error": "As it's run here, against 9 measured levels of interstitials (all in Si or Ge), this method was 0.13 eV off on average, or 12% of the gap (28% at worst), where guessing mid-gap is 26% off. Any that it didn't find in the gap (2) count as at its edge. That missed our pass mark, since it lacked over a fifth of the levels. It gave no value for 1 more. As it's run here, against 33 measured levels of 4d and 5d metals on a site (21 in Si or Ge), this method was 0.12 eV off on average, or 10% of the gap (32% at worst), and mostly too high, where guessing mid-gap is 26% off. Any that it didn't find in the gap (6) count as at its edge. That passed our mark. The tests of the method as it's run here weren't blind: the calculation, and our rules for which values count, were refined after results on those cases had been seen, though nothing was fitted to them."}, "values": {"host_band_gap_eV": 7.82, "stable_charges": [2, 1, -1], "further_charges_may_be_stable": true, "transition_levels": [{"charges": "+2/+1", "above_valence_band_eV": 0.74, "below_conduction_band_eV": 7.09}, {"charges": "+1/-1", "above_valence_band_eV": 4.73, "below_conduction_band_eV": 3.09}]}}, "DD-RSH-CAM": {"method": {"name": "DD-RSH-CAM supercell at one k-point, with the atoms relaxed from where r²SCAN left them after a search in PBEsol, and from the structures that were supplied afterwards, and corrected for its size, with r²SCAN's changes of energy in a larger supercell of 162 atoms", "program": "Our DFT code, after the semilocal runs in VASP 6.6.1, with our own scripts for the search, the relaxations and the size correction", "known_error": "As it's run here, against 9 measured levels of interstitials (all in Si or Ge), this method was 0.23 eV off on average, or 20% of the gap (54% at worst), and mostly too high, where guessing mid-gap is 26% off. Any that it didn't find in the gap (2) count as at its edge. That missed our pass mark, since it lacked over a fifth of the levels. It gave no value for 1 more. As it's run here, against 31 measured levels of 4d and 5d metals on a site (21 in Si or Ge), this method was 0.17 eV off on average, or 13% of the gap (32% at worst), and mostly too high, where guessing mid-gap is 25% off. Any that it didn't find in the gap (6) count as at its edge. That passed our mark. It gave no value for 2 more. The tests of the method as it's run here weren't blind: the calculation, and our rules for which values count, were refined after results on those cases had been seen, though nothing was fitted to them."}, "values": {"host_band_gap_eV": 10.96, "stable_charges": [3, 2, 1, -1], "further_charges_may_be_stable": true, "transition_levels": [{"charges": "+3/+2", "below_conduction_band_eV": 10.63}, {"charges": "+2/+1", "above_valence_band_eV": 2.54, "below_conduction_band_eV": 8.43}, {"charges": "+1/-1", "above_valence_band_eV": 6.96, "below_conduction_band_eV": 4.0}], "capture_of_a_carrier": {"charge_before": 2, "captures": "electron", "zero_phonon_line_eV": 8.43, "relaxation_energy_eV": 1.26, "mean_phonon_energy_meV": 85, "huang_rhys_factor": 14.9, "classical_barrier_to_nonradiative_capture_eV": 10.16, "emission_peak_if_radiative_eV": 7.17, "emission_width_at_300_K_eV": 0.8}}}}, "formation_energy_from_the_elements_in_mid_gap": {"about": "The guest comes from its element at 0 K, and any atom that it replaces returns to its own, so no compound limits their chemical potentials. The Fermi level is in the middle of HSE06's gap, and each method has its own lowest charge there. The elements have r²SCAN's structures and magnetic orders in each method, but for weak moments and moves worth under 0.05 eV, and any change that r²SCAN found in a larger supercell is added in each. Unless it's noted otherwise, the r²SCAN and rev-vdW-DF2 values are VASP's, shifted by our DFT code's difference from it on single points in r²SCAN. The HSE06 value comes from the same code and supercells as its levels, with no dispersion forces. The rev-vdW-DF2 value comes from single points in VASP on r²SCAN's structures and spins, at each charge within 0.5 eV of the lowest in r²SCAN. HSE06's and rev-vdW-DF2's formation energies haven't been checked against measurements.", "r²SCAN": {"program": "VASP, shifted towards our DFT code", "charge": 1, "energy_eV": 4.11}, "HSE06": {"program": "our DFT code", "charge": 1, "energy_eV": 4.26, "by_charge_with_fermi_level_at_valence_band_top_eV": {"+2": -0.39, "+1": 0.35, "−1": 9.82}}, "rev-vdW-DF2": {"program": "VASP, shifted towards our DFT code", "charge": 1, "energy_eV": 4.0}, "agreement": {"on_the_sign": "they agree", "spread_eV": 0.26, "spread_as_percent_of_the_mean_size": 6}}, "explaining_quantities": {"about": "These are for the first supercell, and the charges that came out stable, except those whose energy is only an estimate. Each functional relaxes from the last one's structure, and stops once it's predicted to gain under 8 meV more (16 in r²SCAN, after its first step), so distances may be a few hundredths of an Å off its own minimum, or still the last one's. One k-point can split bonds that should be equal, by as much as 6% for a soft centre in a narrow gap, and so a splitting of that size doesn't show a real distortion. A guest's move off its site may be false too. Orbitals are Kohn–Sham ones at the supercell's one k-point, which misses the band edges, and count from that functional's own valence-band top with no correction for the cell's charge, so they aren't transition levels. The nearest atoms needn't all be bonded.", "host_band_edges_on_r²SCAN's_structure_with_the_mean_potentials_aligned": {"r²SCAN": {"valence_band_top_eV": 0.0, "conduction_band_bottom_eV": 6.6}, "HSE06": {"valence_band_top_eV": -0.89, "conduction_band_bottom_eV": 6.9}}, "host_static_permittivity_in_r²SCAN_principal_values": [4.4, 4.4, 4.6], "r²SCAN": {"moments_and_shares": "within VASP's atomic spheres", "by_charge": {"+2": {"no_atom_moved_in_this_functional": true, "nearest_atoms_Å": {"O": [2.05, 2.05, 2.47, 2.52]}, "largest_move_of_a_host_atom_Å": 0.3, "the_cell's_moment_μB": 1, "moment_on_the_guest_μB": 0.53, "highest_filled_orbital": {"eV": 0.09, "percent_on_the_guest": 42}, "lowest_empty_orbital": {"eV": 0.91, "percent_on_the_guest": 61}}, "+1": {"nearest_atoms_Å": {"O": [2.08, 2.08, 2.71, 2.72]}, "largest_move_of_a_host_atom_Å": 0.32, "the_cell's_moment_μB": 0, "highest_filled_orbital": {"eV": 1.29, "percent_on_the_guest": 70}, "lowest_empty_orbital": {"eV": 5.52, "percent_on_the_guest": 55}}, "-1": {"nearest_atoms_Å": {"Si": [2.22, 2.88], "O": [2.45, 2.85]}, "largest_move_of_a_host_atom_Å": 2.52, "the_cell's_moment_μB": 0, "highest_filled_orbital": {"eV": 2.0, "percent_on_the_guest": 68}, "lowest_empty_orbital": {"eV": 6.72, "percent_on_the_guest": 40}}}}, "HSE06": {"moments_and_shares": "Hirshfeld's and Voronoi's, in our DFT code", "by_charge": {"+2": {"nearest_atoms_Å": {"O": [2.03, 2.03, 2.45, 2.5, 2.53]}, "largest_move_of_a_host_atom_Å": 0.28, "the_cell's_moment_μB": 1, "moment_on_the_guest_μB": 0.6, "highest_filled_orbital": {"eV": 0.2, "percent_on_the_guest": 37}, "lowest_empty_orbital": {"eV": 2.36, "percent_on_the_guest": 59}}, "+1": {"nearest_atoms_Å": {"O": [2.07, 2.07, 2.7, 2.71]}, "largest_move_of_a_host_atom_Å": 0.31, "the_cell's_moment_μB": 0, "highest_filled_orbital": {"eV": 1.46, "percent_on_the_guest": 62}, "lowest_empty_orbital": {"eV": 6.95, "percent_on_the_guest": 37}}, "-1": {"nearest_atoms_Å": {"Si": [2.23, 2.86], "O": [2.42, 2.85]}, "largest_move_of_a_host_atom_Å": 2.54, "the_cell's_moment_μB": 0, "highest_filled_orbital": {"eV": 2.44, "percent_on_the_guest": 56}, "lowest_empty_orbital": {"eV": 7.96, "percent_on_the_guest": 25}}}}, "DD-RSH-CAM": {"moments_and_shares": "Hirshfeld's and Voronoi's, in our DFT code", "by_charge": {"+3": {"nearest_atoms_Å": {"O": [1.91, 1.97, 2.05, 2.15]}, "largest_move_of_a_host_atom_Å": 0.51, "the_cell's_moment_μB": 0, "highest_filled_orbital": {"eV": -0.11, "percent_on_the_guest": 0}, "lowest_empty_orbital": {"eV": 4.81, "percent_on_the_guest": 52}}, "+2": {"nearest_atoms_Å": {"O": [2.03, 2.03, 2.42, 2.47, 2.51]}, "largest_move_of_a_host_atom_Å": 0.26, "the_cell's_moment_μB": 1, "moment_on_the_guest_μB": 0.69, "highest_filled_orbital": {"eV": 0.07, "percent_on_the_guest": 28}, "lowest_empty_orbital": {"eV": 5.71, "percent_on_the_guest": 66}}, "+1": {"nearest_atoms_Å": {"O": [2.12, 2.12, 2.66, 2.66]}, "largest_move_of_a_host_atom_Å": 0.35, "the_cell's_moment_μB": 0, "highest_filled_orbital": {"eV": 1.74, "percent_on_the_guest": 63}, "lowest_empty_orbital": {"eV": 10.04, "percent_on_the_guest": 38}}, "-1": {"nearest_atoms_Å": {"Si": [2.24, 2.86], "O": [2.36, 2.88]}, "largest_move_of_a_host_atom_Å": 2.55, "the_cell's_moment_μB": 0, "highest_filled_orbital": {"eV": 3.33, "percent_on_the_guest": 54}, "lowest_empty_orbital": {"eV": 11.15, "percent_on_the_guest": 17}}, "-3": {"is_settled": false, "nearest_atoms_Å": {"Si": [2.41, 2.43], "O": [3.0, 3.0, 3.0, 3.0]}, "largest_move_of_a_host_atom_Å": 1.16, "the_cell's_moment_μB": 0, "highest_filled_orbital": {"eV": 6.42, "percent_on_the_guest": 18}, "lowest_empty_orbital": {"eV": 11.43, "percent_on_the_guest": 16}}}}}, "structure": {"host": {"relaxed_in": "r²SCAN", "relaxed_by": "our DFT code", "cell": {"a": 4.92, "c": 5.416}, "sites": [["Si", "3a", 0.4689, 0, "2/3"], ["O", "6c", 0.1439, 0.7308, 0.5489]], "starting_structure": "a measured one from the Crystallography Open Database"}, "defect_in_r²SCAN": {"supercell_vectors_Å": [[-4.92, -8.521, 0.0], [-9.839, 0.0, 0.0], [0.0, 0.0, -10.832]], "the_16_nearest_atoms_from_the_guest_by_charge_Å": {"+2": [["O", -1.71, -1.1, 0.23], ["O", 1.81, 0.94, -0.24], ["O", 0.51, 1.44, 1.94], ["O", -1.53, 0.25, -1.98], ["O", 1.61, -1.32, -1.52], ["O", 0.34, -2.11, 1.48], ["Si", 1.63, 2.14, 0.96], ["Si", -2.67, -0.37, -0.97], ["Si", 2.74, -0.29, -0.95], ["Si", -1.13, -2.53, 0.95], ["O", -0.85, 2.69, -1.45], ["O", -1.95, 2.09, 1.47], ["Si", -0.97, 1.63, 2.68], ["Si", -0.95, 1.64, -2.68], ["O", 0.52, 1.33, -3.26], ["O", -1.42, 0.2, 3.26]], "+1": [["O", -0.17, 2.06, 0.19], ["O", -0.17, -2.06, -0.22], ["O", -2.13, 0.77, 1.48], ["O", -2.11, -0.75, -1.53], ["O", 1.07, -1.41, 2.09], ["O", 1.03, 1.37, -2.14], ["Si", 0.95, 2.51, -0.98], ["Si", 0.97, -2.53, 0.93], ["Si", -1.7, 2.2, 0.88], ["Si", -1.69, -2.19, -0.93], ["O", 2.71, 0.57, 1.45], ["O", 2.7, -0.59, -1.51], ["Si", 1.87, -0.1, 2.67], ["Si", 1.85, 0.08, -2.72], ["O", 0.84, 1.0, 3.26], ["O", 2.34, 2.63, -0.21]], "-1": [["Si", 0.37, 1.71, 1.37], ["O", 0.82, -1.82, -1.43], ["O", 2.22, 0.37, -1.75], ["Si", 2.32, -1.14, -1.27], ["O", -2.42, 0.06, -1.66], ["O", -2.65, -1.13, 0.72], ["O", -0.59, -2.16, 2.02], ["O", 2.75, -1.22, 0.29], ["O", -0.54, 1.55, 2.72], ["O", 0.02, 3.13, 0.63], ["O", 1.9, 1.87, 1.93], ["O", -0.53, 1.24, -3.03], ["Si", -1.97, 1.46, -2.34], ["O", -1.9, 2.58, -1.19], ["Si", -2.01, -2.48, 1.34], ["Si", -3.44, -0.51, -0.55]]}}}, "notes": {"on all the methods": ["Charges from +3 to −3 were calculated, in a supercell of 72 atoms whose images lie 9.8 Å apart. There, at one mean-value k-point, away from Γ, VASP relaxed 115 defect structures with PBEsol, and then, with r²SCAN, the best at each charge that the defect held. A relaxation stops, often at its first step in the second functional, once it is predicted to gain under 4 meV more in the first or 8 meV in the second (16 after its first step), and that gain is counted. One that runs out of steps may have up to 50 meV left. The size correction (after Kumagai and Oba) uses a static permittivity of 4.4 to 4.6 by axis. Of the structures in PBEsol, 72 began from random places, at charges of +2, +1, 0, −1, −2 and −3, and two of these came to no usable end. Where PBEsol left other forms near the best there, the lowest few were relaxed in r²SCAN too. Last, twelve in PBEsol began from the best structure of a nearby charge. That stage found no clearly lower state that is counted. Since the first supercell's size can decide between close structures, eight more of them, at charges of 0, −1, −2 and −3, were relaxed in r²SCAN in a larger one too. So was one that came of relaxing a winner's structure at a nearby charge in the first supercell, at a charge of −2. For the charge −2 such a structure lies 0.51 eV (7% of HSE06's gap) below the earlier choice there, and 0.23 eV above it in the first supercell. It began from a structure that had won at −3, and takes the earlier one's place in both cells. For the charge −3 such a structure lies 0.52 eV (7% of HSE06's gap) below the earlier choice there, and 0.21 eV above it in the first supercell. It takes that one's place in both cells. Unless it was supplied later, a structure that was replaced didn't go on to the hybrids, in which it could be the lower. After all that, one more structure was supplied, since other runs of ours suggested a lower state or a further stable charge. At −1 there was one from a separate search of ours for the same defect, in r²SCAN and HSE06, whose moves of the atoms were copied from a wider supercell. That one was relaxed in r²SCAN in the first supercell and, if it was sound there, in the larger one, which decides. That lowered r²SCAN's own state by 0.54 eV at −1. No such find was supplied at other charges, whose changes in the larger supercell stay as they were.", "But for what was supplied, only its likeliest places and some random ones were calculated, so a lower one may have been missed.", "A guest that takes a host atom's site, and leaves that atom between the others, can count as this defect too, but the search often misses such forms. The values aren't compared with those of the two as separate defects, which may cost less.", "Only the nearest neighbours are listed, so longer bonds may be left out.", "Every value leaves out spin–orbit coupling, which in r²SCAN hardly changes the host's gap. It is strong in the 5d shell of Au, so any level or spin that involves that shell is less sure.", "The host was relaxed with its symmetry kept. On a coarser k-mesh that both codes took, VASP's gap with the supercell's PAW files differs from our DFT code's in HSE06 by −0.005 eV (−0.1%), and in DD-RSH-CAM by −0.001 eV (+0.0%).", "DD-RSH-CAM's share of exact exchange comes from the electronic permittivity in r²SCAN, and wasn't made self-consistent. Fitted to the screening in the random-phase approximation on r²SCAN's bands, its inverse range is 1.42 Å⁻¹.", "The search can still miss a lower structure. In 91 settled defects of a random sample, twelve further random starting structures at each charge that they held lowered the least energy at some Fermi level by over 0.1 eV in 11, in r²SCAN's first supercell. The median of those falls was 0.4 eV (17% of the gap), and the largest 1.9 eV. Counting unstable charges too, 27 of 424 states fell by over 0.1 eV. This record's values include no such further random structures.", "To scale any error here, 0.1 eV is 1.3% of this crystal's gap in HSE06. The tests and other runs of ours that the methods' notes cite mostly used earlier builds of the programs."], "on r²SCAN": ["Aligned by the mean electrostatic potential, HSE06's valence-band top lies 0.89 eV below r²SCAN's, and its conduction-band bottom 0.30 eV above r²SCAN's, whose gap is 6.60 eV with the supercell's settings. Unless it is said below, a deep level stays put while those edges move, so its depth changes by that edge's shift.", "With r²SCAN, VASP also relaxed the states that are stable or nearly so in a larger supercell, of 162 atoms whose images lie 13.8 Å apart, and corrected them likewise. That changed their energies by +0.04 eV at +2, 0.00 eV at +1, +0.14 eV at 0, +0.08 eV at −1, −0.38 eV at −2 and −0.24 eV at −3. The results include those changes, while the structures and the relaxation that follows a capture are the first cell's. Any other charge takes the change of the nearest one that was repeated, or of that one's earlier structure where the larger cell chose another. Counting from the valence-band top, and with the structures that the larger cell chose, the first cell alone gave (+2/+1) at 0.86 eV; (+1/−1) at 4.65 eV.", "The level (+1/−1) takes more than one electron at once (negative U), and there the charge 0 lies 0.33 eV higher.", "At a charge of +2, with one unpaired electron and 56% of the atoms' spin on one Au, it has 3 O at 2.05 to 2.47 Å. At a charge of +1, it has 2 O at 2.08 Å. At a charge of −1, it has 1 Si at 2.22 Å and 1 O at 2.45 Å, and 2 O atoms have moved 2.3 to 2.5 Å away from it.", "At a charge of −3 it or the atoms near it can rearrange, but the best such structure that was found misses being stable by 0.27 eV where it comes nearest: it has 3 Si at 2.42 to 2.91 Å and 1 O at 2.94 Å, and 3 O atoms have moved 0.9 to 1.2 Å away from it.", "At a charge of −1 the defect can capture a hole from the valence-band top, which frees 4.36 eV. The atoms then rearrange, by 24.6 amu^½ Å in mass-weighted distance, and give 2.15 eV to phonons, so the emission peaks at 2.22 eV. Of that relaxation, 0.35 eV is the correction for the cell's size, mostly for the ions' polarisation beyond it. The motion and its forces are only those within the cell. An atom moves by 1.5 Å or more, even to the nearest copy of the final structure. Any error in HSE06's gap passes into these energies. So this capture's relaxation may include a step from one well to another, which one pair of parabolas doesn't describe, and no phonon energy, Huang–Rhys factor, barrier or width is given. This capture is at the level (0/−1), 4.36 eV above the valence-band top and 3.43 eV below the conduction-band bottom. That isn't among the levels above, since the state at a charge of 0 misses being stable by 0.33 eV where it comes nearest. In that state, with one unpaired electron and 82% of the atoms' spin on one Au and two O, it has 3 Si at 2.43 to 2.93 Å and 6 O at 2.45 to 2.92 Å, and 2 O atoms have moved 0.7 Å away from it. This isn't the light of a transition within Au's own d or f shells, which wasn't calculated. The hole is taken from its band's edge, though by this method it first traps itself in this crystal, by 0.68 eV, which would lower the zero-phonon line by as much. In our tests of an earlier version of this method in GaN, emission peaks were 0.15 to 0.9 eV too low, or 4 to 26% of its gap.", "Where Au has a partly filled d or f shell, its levels are less sure, since r²SCAN misplaces such a shell. At a charge of −3 the search's last stage found a form 0.4 eV lower in PBEsol. It isn't counted, since it moved atoms too far out for this cell, may have distorted the crystal as a whole, or didn't settle in r²SCAN, so such a state isn't ruled out, and the energy and levels at that charge may be off by as much.", "These numbers aren't settled, and are only for information. With the Fermi level at the valence-band top, the formation energy came out at 25.43 eV at a charge of −3.", "With the Fermi level less than 0.30 eV above the valence-band top its energy is below zero, so it would form until it had pushed the Fermi level back.", "At a charge of +3, where it isn't stable, the last carriers may be the band's own, which only so small a cell holds near the defect. The size correction reaches 4.3 eV in the first supercell, so the energy at a charge of +3 and +2 is less sure. The level (+2/+1) lies inside r²SCAN's own valence band, and would leave the gap if it moved with that edge to HSE06's. By this method, the last hole at a charge of +2 is bound hardly more deeply, if at all, than one that traps itself in the perfect crystal, which gains 0.68 eV with its self-interaction avoided. So it may belong or pass to the host, and that charge may not be stable. HSE06 often makes so wide a gap too narrow, by a few tenths of an eV or, in the widest, by over 2 eV, so levels may lie further from one edge or both than is given, and one just inside the true gap may be missed. The edges' error also passes into the formation energies of charged states, and of those with a shallow or localised carrier.", "The chemical potentials rest on energies at 0 K in r²SCAN, by our DFT code, of the elements, the host and any competing phases, each relaxed within its symmetry and searched for lower magnetic states in small cells. Those phases were picked from lists of known and predicted crystals by earlier calculations and learned potentials' estimates, so one may have been missed. Unmeasured cells that seem to be only the host with a little of the guest weren't counted."], "on HSE06": ["Our DFT code then relaxed the perfect cell and nine of the defect's structures in HSE06, on the same lattice. The perfect cell's atoms moved by up to 0.02 Å, which gained 0.04 eV, and the defect's structures were given the same moves beforehand. The valence-band top and the gap of 7.82 eV are HSE06's by our DFT code for the crystal's own cell, whose atoms were relaxed likewise, but on a k-mesh and with its symmetry kept. That widened the gap by 0.03 eV.", "At each structure's end our DFT code searched for a lower electronic state, with the net spin free. The atoms were held in that search, so it can miss a state that is lower only once they have moved. For the states that count it found none more than 0.03 eV lower.", "At a charge of +3 the defect was also relaxed from the structure and spin that it has in DD-RSH-CAM, which gave no clearly lower state that it holds tightly. Last, this hybrid relaxed the defect straight from each supplied structure. At −1 that gave the state that counts, whose gain on relaxing is from there.", "With r²SCAN, VASP also relaxed the states that are stable or nearly so in a larger supercell, of 162 atoms whose images lie 13.8 Å apart, and corrected them likewise. That changed their energies by +0.04 eV at +2, 0.00 eV at +1, +0.14 eV at 0, +0.08 eV at −1, −0.38 eV at −2 and −0.24 eV at −3. HSE06 wasn't run in that cell, and its energies at those charges are given the same changes. Any other charge takes the change of the nearest one that was repeated, or of that one's earlier structure where the larger cell chose another.", "As the Fermi level rises through the gap, the defect's charge goes from +2 to +1, then −1. (+2/+1) lies 0.74 eV above the valence-band top and 7.09 eV below the conduction-band bottom. (+1/−1) lies 4.73 eV above the valence-band top and 3.09 eV below the conduction-band bottom. It takes more than one electron at once (negative U), and there the charge 0 lies 0.44 eV higher.", "Counting from the valence-band top, the study from r²SCAN's energies, in HSE06's gap of 7.79 eV on r²SCAN's structure, has (+2/+1) at 0.82 eV; (+1/−1) at 4.69 eV.", "At a charge of +2, with one unpaired electron and 61% of the atoms' spin on one Au, it has 3 O at 2.03 to 2.45 Å. At a charge of +1, it has 2 O at 2.07 Å. At a charge of −1, it has 1 Si at 2.23 Å and 1 O at 2.42 Å, and 2 O atoms have moved 2.3 to 2.5 Å away from it.", "At a charge of −3 it can rearrange, but the best such structure that was found misses being stable by 0.25 eV where it comes nearest: it has 2 Si at 2.40 to 2.45 Å, and 3 O atoms have moved 0.9 to 1.2 Å away from it.", "The defect's own relaxation in HSE06 gained 0.11 eV at +3, 0.02 eV at +2, 0.01 eV at +1, 0.01 eV at 0, 1.97 eV at −1, 0.02 eV at −2 and 0.02 eV at −3.", "The following capture's numbers are only for information, and aren't settled, since one of its two states isn't counted as stable. At a charge of −1 the defect can capture a hole from the valence-band top, which frees 4.29 eV. The atoms then rearrange, by 24.6 amu^½ Å in mass-weighted distance, and give 2.20 eV to phonons, so the emission peaks at 2.10 eV. Of that relaxation, 0.37 eV is the correction for the cell's size, mostly for the ions' polarisation beyond it. The motion and its forces are only those within the cell. An atom moves by 1.5 Å or more, even to the nearest copy of the final structure. Any error in HSE06's gap passes into these energies. So this capture's relaxation may include a step from one well to another, which one pair of parabolas doesn't describe, and no phonon energy, Huang–Rhys factor, barrier or width is given. This capture is at the level (0/−1), 4.29 eV above the valence-band top and 3.53 eV below the conduction-band bottom. That isn't among the levels above, since the state at a charge of 0 misses being stable by 0.44 eV where it comes nearest. In that state, with one unpaired electron and 42% of the atoms' spin on one Au, it has 3 Si at 2.43 to 2.94 Å and 6 O at 2.45 to 2.92 Å, and 2 O atoms have moved 0.7 Å away from it.", "Where Au has a partly filled d or f shell, its levels are less sure, since its starting structures and spins come mostly from semilocal functionals, and a hybrid too can misplace such a shell. At a charge of −3 the search's last stage found a form 0.4 eV lower in PBEsol. It isn't counted, since it moved atoms too far out for this cell, may have distorted the crystal as a whole, or didn't settle in r²SCAN, so such a state isn't ruled out, and the energy and levels at that charge may be off by as much.", "In the study in r²SCAN, the last hole at a charge of +2 is bound hardly more deeply, if at all, than one that traps itself in the perfect crystal, which gains 0.68 eV with its self-interaction avoided. So it may belong or pass to the host, and that charge may not be stable. HSE06 often makes so wide a gap too narrow, by a few tenths of an eV or, in the widest, by over 2 eV, so levels may lie further from one edge or both than is given, and one just inside the true gap may be missed."], "on DD-RSH-CAM": ["Our DFT code then relaxed the perfect cell and eight of the defect's structures in DD-RSH-CAM, on the same lattice. The perfect cell's atoms moved by up to 0.10 Å, which gained 1.10 eV, and the defect's structures were given the same moves beforehand. The valence-band top and the gap of 10.96 eV are DD-RSH-CAM's by our DFT code for the crystal's own cell, whose atoms were relaxed likewise, but on a k-mesh and with its symmetry kept. That widened the gap by 0.13 eV. DD-RSH-CAM's share of exact exchange falls from 100% at short range to 42% at long range, which is the inverse of the crystal's electronic permittivity, and is half way between at 0.3 Å.", "A charge more negative than −1 would be unusual for this defect, and isn't counted. Its last electrons may be trapped on the host's atoms beside it.", "At each structure's end our DFT code searched for a lower electronic state, with the net spin free. The atoms were held in that search, so it can miss a state that is lower only once they have moved. For the states that count it found none more than 0.03 eV lower.", "Last, this hybrid relaxed the defect straight from each supplied structure. At −1 that gave the state that counts, whose gain on relaxing is from there.", "With r²SCAN, VASP also relaxed the states that are stable or nearly so in a larger supercell, of 162 atoms whose images lie 13.8 Å apart, and corrected them likewise. That changed their energies by +0.04 eV at +2, 0.00 eV at +1, +0.14 eV at 0, +0.08 eV at −1, −0.38 eV at −2 and −0.24 eV at −3. DD-RSH-CAM wasn't run in that cell, and its energies at those charges are given the same changes. Any other charge takes the change of the nearest one that was repeated, or of that one's earlier structure where the larger cell chose another.", "As the Fermi level rises through the gap, the defect's charge seems to go from +3 to +2, then +1, then −1, then −3. (+3/+2) lies 0.33 eV above the valence-band top and 10.63 eV below the conduction-band bottom. (+2/+1) lies 2.54 eV above the valence-band top and 8.43 eV below the conduction-band bottom. (+1/−1) lies 6.96 eV above the valence-band top and 4.00 eV below the conduction-band bottom. It takes more than one electron at once (negative U), and there the charge 0 lies 0.55 eV higher. (−1/−3) isn't settled, and came out 10.40 eV above the valence-band top and 0.56 eV below the conduction-band bottom. It takes more than one electron at once (negative U), and there the charge −2 lies 0.33 eV higher.", "Counting from the valence-band top, the study from r²SCAN's energies, in HSE06's gap of 7.8 eV, has (+2/+1) at 0.82 eV; (+1/−1) at 4.69 eV. That puts (+2/+1) 6.97 eV and (+1/−1) 3.11 eV below HSE06's conduction-band bottom.", "At a charge of +3, it has 4 O at 1.91 to 2.15 Å. At a charge of +2, with one unpaired electron and 69% of the atoms' spin on one Au, it has 4 O at 2.03 to 2.47 Å. At a charge of +1, it has 2 O at 2.12 Å. At a charge of −1, it has 1 Si at 2.24 Å and 1 O at 2.36 Å, and 2 O atoms have moved 2.3 to 2.5 Å away from it. At a charge of −3, it has 2 Si at 2.42 Å, and 4 O atoms have moved 0.9 to 1.2 Å away from it.", "The defect's own relaxation in DD-RSH-CAM gained 0.54 eV at +3, 0.15 eV at +2, 0.12 eV at +1, 0.15 eV at 0, 2.77 eV at −1, 0.18 eV at −2 and 0.39 eV at −3.", "At a charge of +2 the defect can capture an electron from the conduction-band bottom, which frees 8.43 eV. The atoms then move, by 3.4 amu^½ Å in mass-weighted distance, and give 1.26 eV to phonons, so the emission peaks at 7.17 eV. Of that relaxation, 0.38 eV is the correction for the cell's size, mostly for the ions' polarisation beyond it. The motion and its forces are only those within the cell. By the forces that set off that motion, the phonons' mean energy is 85 meV, and so the Huang–Rhys factor is 15. That makes the band 0.77 eV wide at half its height in the cold, and 0.80 eV at 300 K. The two states' parabolas cross 10.2 eV up, which is the classical barrier to capture without light. Any error in DD-RSH-CAM's gap passes into these energies. Stiff modes rule the phonons' mean energy, so the Huang–Rhys factor is a lower bound. This isn't the light of a transition within Au's own d or f shells, which wasn't calculated. This hybrid's light, as it's calculated here, wasn't checked against measurement.", "Where Au has a partly filled d or f shell, its levels are less sure, since its starting structures and spins come mostly from semilocal functionals, and a hybrid too can misplace such a shell. At a charge of −3 even the tetrahedra far from the defect turn, though they keep their bonds, so the energy there depends more than usual on the cell's size. At a charge of −3 the search's last stage found a form 0.4 eV lower in PBEsol. It isn't counted, since it moved atoms too far out for this cell, may have distorted the crystal as a whole, or didn't settle in r²SCAN, so such a state isn't ruled out, and the energy and levels at that charge may be off by as much.", "In the study in r²SCAN, the last hole at a charge of +3 and +2 is bound hardly more deeply, if at all, than one that traps itself in the perfect crystal, which gains 0.68 eV with its self-interaction avoided. So it may belong or pass to the host, and those charges may not be stable. In our tests on oxides of Zn, Cd or main-group metals, DD-RSH-CAM's gap was usually wider than the measured one, in nine of them by 0.7 eV on average. So this gap may be too wide, and levels may lie nearer one edge or both than is given."]}, "run_times": ["HSE06 single point, with a search for lower states, in our DFT code, 2 runs (72 to 73 atoms): 142 to 307 s each on 8 vCPUs (AMD EPYC, Intel Xeon).", "HSE06 relaxation, with a search for lower states, in our DFT code, 6 runs (72 to 73 atoms): 133 to 2,233 s each on 8 vCPUs (AMD EPYC, Intel Xeon).", "HSE06 band edges of the host in our DFT code (9 atoms): 10 s on 16 vCPUs (AMD EPYC).", "HSE06 relaxation of the host's own cell in our DFT code (9 atoms): 19 s on 8 vCPUs (AMD EPYC).", "HSE06 band edges of the host in our DFT code (9 atoms): 29 s on 8 vCPUs (Intel Xeon).", "HSE06 relaxation, with a search for lower states, in our DFT code, 5 runs (73 atoms): 14 to 24 s each on one H200.", "HSE06 relaxation, with a search for lower states, in our DFT code (73 atoms): 19 s on one H100.", "DD-RSH-CAM single point, with a search for lower states, in our DFT code, 2 runs (72 to 73 atoms): 212 to 445 s each on 8 vCPUs (AMD EPYC, Intel Xeon).", "DD-RSH-CAM relaxation, with a search for lower states, in our DFT code, 6 runs (72 to 73 atoms): 233 to 3,067 s each on 8 vCPUs (AMD EPYC, Intel Xeon).", "DD-RSH-CAM band edges of the host in our DFT code (9 atoms): 22 s on 16 vCPUs (AMD EPYC).", "DD-RSH-CAM relaxation of the host's own cell in our DFT code (9 atoms): 56 s on 8 vCPUs (AMD EPYC).", "DD-RSH-CAM band edges of the host in our DFT code (9 atoms): 30 s on 8 vCPUs (AMD EPYC).", "DD-RSH-CAM relaxation, with a search for lower states, in our DFT code, 4 runs (73 atoms): 28 to 46 s each on one H200.", "DD-RSH-CAM relaxation, with a search for lower states, in our DFT code, 2 runs (72 to 73 atoms): 23 to 35 s each on one H100.", "HSE06 single point of a reference in our DFT code (1 atoms): 15 s on 8 vCPUs (AMD EPYC).", "r²SCAN single point, with a search for lower states, in our DFT code, 4 runs (72 to 73 atoms): 26 to 62 s each on 8 vCPUs (AMD EPYC, Intel Xeon).", "r²SCAN single point of a reference in our DFT code (1 atoms): 7 s on 8 vCPUs (Intel Xeon).", "G₀W₀ of the host in our DFT code (9 atoms): 6 s on 16 vCPUs (AMD EPYC).", "G₀W₀ of a doped supercell in our DFT code, 2 runs (73 atoms): 59 to 126 s each on 16 vCPUs (AMD EPYC)."]}